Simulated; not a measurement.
{"formula": "Ba2S3", "space_group": "I4_1md", "property": "vacancy", "of": {"defect": "S vacancy", "site": ["S", "8b", 0, 0.3227, 0.8376], "charge": 0}, "method": {"name": "r²SCAN+rVV10 supercell, relaxed in a fixed cell", "program": "dft", "known_error": "In 25 pure metals the vacancy's energy was 0.3 eV from the measured one on average and up to 1.1 eV off, and five vacancies other than O's in compounds with a gap were 0.2 to 1.1 eV too low; no alloy or metallic compound was checked, and of magnetic compounds only two oxides, whose O vacancies were 0.3 and 0.9 eV too high."}, "notes": ["It is in a supercell of 60 atoms that repeats every 12.4 Å.", "In the compound the chemical potential of S is at most its element's, and wherever it is lower, the vacancy costs less by as much.", "Only the neutral defect was calculated, though in a crystal with a gap a charged one may cost less.", "An element's sites are numbered in the order in which the structure lists them.", "The remaining notes are on the crystal's structure and ground state.", "The gap in r²SCAN+rVV10 is typically 20 to 30% too narrow, by our tests."], "values": {"formation_energy_with_its_atom_put_in_its_element_eV": 0.93, "the_same_with_no_atom_moved_eV": 1.53, "element_as": "orthorhombic S₈ (space group Fddd)", "change_of_net_moment_muB": 0.0}, "structure": {"cell": {"a": 5.949, "c": 16.089}, "sites": [["Ba", "4a", 0, 0, 0], ["Ba", "4a", 0, 0, 0.4003], ["S", "4a", 0, 0, 0.1978], ["S", "8b", 0, 0.3227, 0.8376]], "relaxed_in": "r²SCAN+rVV10", "starting_structure": "a calculated one from the Materials Project"}, "ground_state": {"method": "r²SCAN+rVV10", "program": "dft", "energy_above_hull_meV_per_atom": 39, "magnetic_order": "none"}, "notes_on_the_results": {"notes": ["Of the sites that DFT relaxed, the cheapest is S2.", "Relaxing moves the nearest atom, S, by 0.98 Å inwards. The only distance that shortens by 0.4 Å or more, to under 3.6 Å, is Ba–S, from 4.80 to 3.16 Å.", "The crystal's gap in r²SCAN+rVV10 is 1.80 eV, and the vacancy leaves no level deep in it, and no free electrons or holes.", "A learned potential (PET-OMat) gave DFT its first guess. It also pushed the atoms around this vacancy to look for other minima, and the lowest that it reached in that way led DFT to the form that counts. Such a search can miss a still lower one. Also relaxed: S2 from its first guess, 0.18 eV higher (its largest move is Ba's 0.30 Å). A further site was relaxed only with that potential, which puts S1 higher, though it can misrank them."]}, "run_times": {"this_property": ["The learned potential PET-OMat, relaxations of a supercell with a vacancy (59 atoms, 2 defect positions): 46 s on 16 vCPUs (AMD EPYC).", "r²SCAN+rVV10 relaxation in a fixed cell, 3 runs (8 k-points): from 19 s (60 atoms, 6 steps) to 64 s (59 atoms, 5 steps) on 16 vCPUs, summing to 2.2 min.", "r²SCAN+rVV10 single point, 6 runs (59 atoms): from 32 s (12 k-points) to 1.8 min (8 k-points, spin-polarised) on 16 vCPUs (Intel Xeon), summing to 6.2 min.", "r²SCAN+rVV10 single point, 2 runs (10 atoms): 19 s (48 k-points) and 39 s (72 k-points) on 4 vCPUs (Intel Xeon).", "Together these used 2.5 vCPU-hours.", "Its runs, timed or not, include those on the perfect crystal, but not any shared ones behind its element's energy."]}}